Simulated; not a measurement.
{"property": "capture of carriers at a defect's level", "host": "crystalline InGaZnO₄, with Ga and Zn ordered in rows", "formula": "InGaZnO4", "space_group": "P2/m", "defect": "Si on a site of Ga next to a vacancy of Zn", "symbol": "Si_Ga–v_Zn", "level": "(+2/+1)", "series": ["Capture at the levels of Si_Ga–v_Zn in crystalline InGaZnO₄, with Ga and Zn ordered in rows", "Capture at the (+2/+1) level of Si_Ga in crystalline InGaZnO₄, with Ga and Zn ordered in rows, alone and with a neighbouring defect", "Capture at the (+2/+1) level of v_Zn in crystalline InGaZnO₄, with Ga and Zn ordered in rows, alone and with a neighbouring defect"], "method": "Every value is calculated by DFT, and not measured, in our plane-wave PAW DFT code. Each is under its method's name: the screened hybrid HSE06; DD-r²SCAN, which is r²SCAN with a share of 1/ε∞ = 0.247 of unscreened exact exchange; the middle-range hybrid HISS; or plain r²SCAN, whose gap is too narrow. The cell has 168 sites, on r²SCAN's lattice, with one mean-value k-point and smooth cutoffs centred on 510 eV (HSE06 and HISS) and 540 eV (DD-r²SCAN and r²SCAN). Each charge's start came from a search of many sites, shapes and spins in r²SCAN and HSE06, on an earlier build. HSE06 relaxed those starts. To find two states that a downhill path joins, one charge's structure is then given the other charge and relaxed. Each method relaxed both states at those spins, and followed each along the line through the minima, with closed shells kept unpolarised. Lower electronic states were searched for at both minima's structures, and not at the other points. The points take a looser SCF tolerance than the default, which moved a test's energy by under 0.2 meV. Where the carrier leaves its orbital on the defect, the difference of the two curves is extended as a straight line. Levels have Kumagai and Oba's correction (Phys. Rev. B 89, 195205), and count from that method's own band edges. The ions beyond the cell are added, as a second vibration that a point charge displaces, to the relaxation energies, Huang–Rhys factors, light, barriers and cross-sections. Cross-sections follow Alkauskas, Yan and Van de Walle (Phys. Rev. B 90, 075202), on each method's anharmonic curves. All take HSE06's electron–phonon coupling with the bands within 26 meV of the edge, uncorrected for the cell's charge, and a point charge's Sommerfeld factor at HSE06's harmonic mean mass. That analysis is by our own code. There is no spin–orbit coupling, dispersion term, vibrational entropy or narrowing of the gap by vibrations.", "lab_check": {"result": "This kind missed most of the marks that were set before it was compared with measurements. Only its levels passed. The figures are HSE06's, mostly for Si, Ge and GaN, and no gate oxide or silicon nitride was checked.", "levels": "Passed in HSE06 and DD-r²SCAN, and missed in the other two. 55 of 57 were found, and missed by 0.13 eV on average (10% of the gap), and by up to 0.67. DD-r²SCAN's missed by 0.13, HISS's by 0.18 and r²SCAN's by 0.28. Differences within a host missed by 0.14 eV, which is 90% of their mean size, though those over 0.2 eV had the right sign in 93% of pairs. The only three in oxides (Ga₂O₃ and ZnO) were all about 0.4 eV too shallow (34 to 71% of their depth). HSE06's gaps of GaN and AlN are 8% too narrow, and the other hybrids' 5 to 16% too wide. Oxides' gaps may be further off.", "relaxation_energies": "Missed. 20 were too large by 0.17 eV on average (53% of the measured mean), as an offset and not a factor, and the other hybrids' were larger still. In GaN about 0.07 eV of that comes from how the measured ones are defined. Changes within a host were good to 28%, and those over 0.1 eV had the right sign in 96% of pairs. Ten phonon energies were 37% too low, largely as they leave out the ions beyond the cell.", "light": "Missed. All 16 energies were too low, by 0.45 eV on average (17%; DD-r²SCAN's missed by 12% and HISS's by 11%) and by up to 1.3 in ZnO, though changes over 0.2 eV within a host all had the right sign. Ten widths in GaN were within 11% on average, but their order was unreliable.", "cross_sections": "Missed badly. 30 of 44 got a value. The 16 that release under three times their relaxation energy were off by a median factor of 10, and by up to 10⁵. The other 14 were off by a median factor of about 6,000, and by up to 10¹⁰ or more, nearly all too low, as were all 7 at attractive centres.", "barriers": "Missed. The cross-sections' own had a value for only 11, which missed by 0.02 eV on average, or as much as their size. Of the 16 classical barriers on the curves, 8 were under 0.1 eV, and the rest were 0.12 to 2.3 eV. So a high barrier or a small cross-section here doesn't show that the real capture is slow."}, "known_error": "A random sample, of 69 levels of 25 defects, was repeated in HSE06 in a cell about twice as large, at one k-point. In gaps over 2 eV the levels moved by 0.3% of the gap on average, the relaxation energies by 1.5% of their mean and the barriers by 5% of theirs. In narrower gaps those were 1.3%, 7% and 27%, the last mostly in a few cases. Cross-sections typically moved under twofold, but at worst by over 10⁵ (in Ge). By the later, fuller set of those repeats, about one in nine distances between the minima, and one in seven Huang–Rhys factors, moved by 10% or more. Searching 26 crossings in all coordinates changed their barriers by about 20% of their mean, and lowered 5 by over 0.1 eV. In a small cell, VASP's HSE06 repeated 172 sums of the two relaxation energies to 0.3% of their mean in the wider gaps, and to 0.5% in the narrower. In one more it ended in another electronic state, and was 55% higher. A barrier that rests on an extended curve is rough. Searching 61 defects again, with three times the random moves, found a lower state at 7 of their 183 stable charges (4%).", "definitions": "Q is the mass-weighted distance along the straight line from the higher charge's minimum (x = 0) to the lower's (x = 1). A charge's relaxation energy is its energy at the other's structure above its own minimum. Its phonon energy is from the cell's curvature along Q about that minimum, and its Huang–Rhys factor counts the phonons in its relaxation. A barrier on the curves is the least classical energy at which the two states meet, with the carrier at its band's edge. Tunnelling or a crossing off the line can make a real activation energy far lower, and a repulsive centre's field adds to it. Marcus's is (released − λ)²/4λ, for the mean relaxation energy λ, where the two are within twofold. A capture is inverted if it releases more than the final charge's relaxation energy. Light's energies are vertical ones, between the level and that band's edge. They're given where they lie in the gap and both charges keep the carrier on the defect, and don't show that it glows. A width is at half height, for a Gaussian. It takes one vibration along the line for all those in the cell, and so is narrower than they would give wherever soft and stiff ones both take part. A cross-section is for direct capture by many phonons alone, into one final structure, and is the coefficient over √(3kT/m), with the density-of-states mass. It leaves out capture through excited or hydrogen-like states, other vibrations, Auger capture and light, so a real one can be far larger. The carrier is taken to be in its band, though many oxides trap holes by themselves. A host's atom between the sites, with an empty site beside it, has sometimes just swung aside by about 1 Å, with its bonds whole. A small v is a vacancy.", "notes_with_values_in_HSE06_unless_they_name_another_method": ["Some of these results are doubtful; see the notes after them."], "band_gap_eV": {"HSE06": 3.02, "DD-r²SCAN": 4.08, "HISS": 4.04, "r²SCAN": 1.79}, "level_above_valence_band_eV": {"HSE06": 1.02, "DD-r²SCAN": 1.59, "HISS": 1.55, "r²SCAN": 0.07}, "distance_between_the_minima_u½Å": {"HSE06": 3.08, "DD-r²SCAN": 3.14, "HISS": 3.11, "r²SCAN": 3.3}, "longest_move_of_an_atom_Å": {"HSE06": 0.26, "DD-r²SCAN": 0.28, "HISS": 0.25, "r²SCAN": 0.3}, "part_of_each_relaxation_energy_from_ions_beyond_the_cell_eV": 0.26, "states": [{"charge": 2, "net_spin_μB": 1, "structure_in_HSE06": "One O lies between the sites, with 1 O at 1.30 Å and 1 In at 2.37 Å. One Si lies 0.31 Å from a 5-fold site of Ga, with 4 O at 1.62 to 1.68 Å. A 5-fold site of Zn is empty, 1.32 Å from the O and 3.38 Å from the Si. A 4-fold site of O is empty, 1.31 Å from the O and 3.78 Å from the Si. The two empty sites are 1.98 Å apart. Those two atoms are 3.57 Å apart.", "relaxation_is_a_rough_one_from_an_extended_curve_in": "r²SCAN", "relaxation_energy_eV": {"HSE06": 1.27, "DD-r²SCAN": 1.43, "HISS": 1.56, "r²SCAN": 0.91}, "phonon_energy_meV": {"HSE06": 33, "DD-r²SCAN": 33, "HISS": 34, "r²SCAN": 24}, "Huang_Rhys_factor": {"HSE06": 35.0, "DD-r²SCAN": 39.0, "HISS": 42.0, "r²SCAN": 31.0}}, {"charge": 1, "net_spin_μB": 0, "structure_in_HSE06": "One O lies between the sites, with 1 O at 1.46 Å and 1 In at 2.10 Å. One Si lies on a 5-fold site of Ga, with 4 O at 1.62 to 1.68 Å. A 5-fold site of Zn is empty, 1.48 Å from the O and 3.38 Å from the Si. A 4-fold site of O is empty, 1.11 Å from the O and 3.78 Å from the Si. The two empty sites are 1.98 Å apart. Those two atoms are 3.70 Å apart.", "relaxation_energy_eV": {"HSE06": 1.55, "DD-r²SCAN": 1.64, "HISS": 1.71, "r²SCAN": 1.26}, "phonon_energy_meV": {"HSE06": 35, "DD-r²SCAN": 36, "HISS": 37, "r²SCAN": 28}, "Huang_Rhys_factor": {"HSE06": 41.0, "DD-r²SCAN": 42.0, "HISS": 43.0, "r²SCAN": 39.0}}], "electron_capture": {"reaction": "Si_Ga–v_Zn(+2) + e⁻ → Si_Ga–v_Zn(+1)", "centre": "attractive", "energy_released_eV": {"HSE06": 2.0, "DD-r²SCAN": 2.5, "HISS": 2.49, "r²SCAN": 1.73}, "barrier_rests_on_an_extended_curve_in": "r²SCAN", "barrier_on_the_curves_eV": {"HSE06": 0.03, "HISS": 0.09, "r²SCAN": 0.04}, "Marcus's_barrier_eV": {"HSE06": 0.06, "DD-r²SCAN": 0.15, "HISS": 0.11, "r²SCAN": 0.09}, "emitted_light_eV": {"HSE06": 0.45, "DD-r²SCAN": 0.86, "HISS": 0.78, "r²SCAN": 0.47}, "its_width_at_0_K_eV": {"DD-r²SCAN": 0.6, "HISS": 0.61}, "absorbed_light_that_frees_the_carrier_eV": {"DD-r²SCAN": 3.92}, "doubts_on_the_cross_section": "An attractive centre often captures much faster through its hydrogen-like states.", "direct_multiphonon_cross_section_at_300_K_cm²": {"HSE06": 4.1e-15, "DD-r²SCAN": 4.2e-16, "HISS": 7.6e-16, "r²SCAN": 3.9e-15}, "its_range_among_the_hybrids_in_decades": 1.0, "in_HSE06": {"coupling_eV_per_u½Å": 0.0082, "coupling_taken_at": "Si_Ga–v_Zn(+1)", "Sommerfeld_factor_at_300_K": 14.0, "coefficient_at_300_K_cm³_per_s": 9.5e-08, "cross_section_cm²": {"150 K": 6.2e-15, "450 K": 3.1e-15}, "its_activation_energy_near_300_K_eV": -0.02}}, "hole_capture": {"reaction": "Si_Ga–v_Zn(+1) + h⁺ → Si_Ga–v_Zn(+2)", "centre": "repulsive", "energy_released_eV": {"HSE06": 1.02, "DD-r²SCAN": 1.59, "HISS": 1.55, "r²SCAN": 0.07}, "barrier_rests_on_an_extended_curve_in": "DD-r²SCAN and r²SCAN", "barrier_on_the_curves_eV": {"HSE06": 0.02, "DD-r²SCAN": 0.01, "HISS": 0.0}, "Marcus's_barrier_eV": {"HSE06": 0.03, "DD-r²SCAN": 0.0, "HISS": 0.0, "r²SCAN": 0.24}, "emitted_light_eV": {"DD-r²SCAN": 0.16}, "absorbed_light_that_frees_the_carrier_eV": {"HSE06": 2.57, "DD-r²SCAN": 3.23, "HISS": 3.26, "r²SCAN": 1.33}, "direct_multiphonon_cross_section_at_300_K_cm²": {"HSE06": 7.2e-18, "DD-r²SCAN": 1.3e-17, "HISS": 1.3e-17, "r²SCAN": 2.6e-21}, "its_range_among_the_hybrids_in_decades": 0.3, "in_HSE06": {"coupling_eV_per_u½Å": 0.027, "coupling_taken_at": "Si_Ga–v_Zn(+2)", "Sommerfeld_factor_at_300_K": 0.00055, "coefficient_at_300_K_cm³_per_s": 5.9e-11, "cross_section_cm²": {"150 K": 7.4e-19, "450 K": 2e-17}, "its_activation_energy_near_300_K_eV": 0.07}}, "agreement_between_methods": {"the_level_lies": {"in the gap's lower half": "HSE06, DD-r²SCAN, HISS and r²SCAN"}, "the_lower_barrier_on_the_curves_is": {"neither, within 0.05 eV or both too high": "HSE06", "the hole's": "DD-r²SCAN and HISS", "the electron's": "r²SCAN"}, "the_electron's_capture_is": {"inverted": "HSE06, DD-r²SCAN, HISS and r²SCAN"}, "the_hole's_capture_is": {"not inverted": "HSE06, HISS and r²SCAN", "inverted": "DD-r²SCAN"}, "range_of_λ_among_the_hybrids_as_percent_of_its_mean": 15}, "atoms_in_HSE06": {"orbital_that_takes_the_carrier": "By Löwdin's projections at x = 0.5 and one k-point, which can make like atoms differ, it has 50% on O1 (mostly p) and 30% on O2 (mostly p), and 1% on the half of the atoms that is furthest from the defect.", "bonds_and_near_distances_that_change_most_Å_from_+2_to_+1": ["In1–O1 2.367 → 2.098", "O1–O8 3.496 → 3.762", "O1–O3 3.010 → 3.169", "O1–O2 1.305 → 1.460", "Zn1–O2 2.163 → 2.022", "O1–O7 2.903 → 3.028", "Ga1–O2 2.038 → 1.931", "O12–Ga3 2.321 → 2.234", "Ga2–O13 2.298 → 2.237"], "shortest_distances_between_a_vacancy's_neighbours_Å": ["O–O 1.30 → 1.46 (3.07 in the perfect crystal)", "O–O 2.81 → 2.83 (2.72 in the perfect crystal)", "O–O 2.90 → 3.03 (3.07 in the perfect crystal)", "O–O 2.94 → 3.05 (2.72 in the perfect crystal)", "O–O 3.01 → 3.17 (2.97 in the perfect crystal)", "O–O 3.18 → 3.26 (3.30 in the perfect crystal)"], "columns": "atom | place at x = 0, in Å from the defect's middle | move to x = 1, in Å | moments at x = 0 and 1, in μB | Bader charges likewise", "nearest_atoms": ["O1 | 0.99 0.40 -0.20 | 0.01 0.10 -0.24 | 0.55 0.00 | -0.30 -0.66", "Si1 | -1.49 -2.05 0.57 | 0.01 0.00 0.01 | 0.00 0.00 | 3.29 3.29", "O2 | 1.79 0.04 0.77 | 0.01 0.01 -0.07 | 0.35 0.00 | -0.49 -0.74", "O3 | -1.60 -0.51 1.03 | -0.01 0.00 0.01 | 0.00 0.00 | -1.53 -1.53", "O4 | -2.83 -2.92 0.94 | 0.00 0.00 0.01 | 0.00 0.00 | -1.54 -1.54", "O5 | -0.08 -2.90 0.95 | 0.01 0.01 0.01 | 0.00 0.00 | -1.52 -1.52", "O6 | -1.42 -2.01 -1.11 | 0.00 -0.01 0.01 | 0.00 0.00 | -1.51 -1.51", "O7 | 0.32 2.83 1.24 | -0.02 0.06 0.04 | 0.01 0.00 | -1.31 -1.31", "In1 | 2.04 -0.18 -2.24 | -0.02 0.00 0.10 | 0.02 0.00 | 1.97 1.96", "In2 | 0.27 2.92 -2.28 | 0.03 -0.05 0.08 | 0.00 0.00 | 1.94 1.95", "In3 | -1.54 -0.18 -2.40 | 0.05 0.00 0.07 | 0.00 0.00 | 1.95 1.96", "O8 | 0.35 0.83 3.21 | -0.03 0.02 0.03 | 0.01 0.00 | -1.31 -1.31", "O9 | 1.84 1.76 -3.04 | 0.02 0.01 -0.03 | 0.00 0.00 | -1.29 -1.29", "O10 | 0.25 -0.99 -3.17 | 0.00 -0.02 -0.04 | 0.00 0.00 | -1.30 -1.31", "O11 | 1.90 -2.06 -1.15 | 0.01 -0.10 -0.03 | 0.02 0.00 | -1.29 -1.30", "Zn1 | 1.80 -2.12 0.84 | 0.01 0.15 -0.05 | 0.02 0.00 | 1.38 1.38", "Ga1 | 3.63 0.92 0.85 | -0.10 -0.03 -0.03 | 0.01 0.00 | 1.99 1.99", "O12 | 1.86 -0.13 -5.43 | -0.01 0.00 -0.06 | 0.00 0.00 | -1.33 -1.33", "O13 | 0.21 2.72 -5.46 | 0.00 -0.01 -0.04 | 0.00 0.00 | -1.34 -1.33", "Ga2 | 0.22 2.71 -7.75 | 0.00 0.01 0.02 | 0.00 0.00 | 1.98 1.98", "Ga3 | 1.86 -0.12 -7.75 | 0.00 0.00 0.03 | 0.00 0.00 | 1.99 1.99"]}, "curves_in_HSE06": {"columns": "x | Q in u½Å | the cell's energy in eV above its own minimum, of Si_Ga–v_Zn(+2) | of Si_Ga–v_Zn(+1). Brackets mark a point that the curve leaves out, as one charge's electrons are changing their state there or before it, and a dash one that wasn't obtained.", "points": ["-1.39 | -4.29 | 2.610 | –", "-1.04 | -3.19 | 1.410 | (4.523)", "-0.69 | -2.13 | 0.610 | (3.373)", "-0.35 | -1.07 | 0.149 | 2.274", "0.00 | 0.00 | 0.000 | 1.291", "0.25 | 0.77 | 0.075 | 0.738", "0.50 | 1.54 | 0.291 | 0.333", "0.75 | 2.31 | 0.623 | 0.085", "1.00 | 3.08 | 1.010 | 0.000", "1.32 | 4.08 | (1.444) | 0.148", "1.65 | 5.08 | – | 0.611", "1.97 | 6.07 | – | 1.411", "2.30 | 7.09 | – | 2.609"]}, "host_crystal": {"primitive_cell_Å": ["6.6346 0.0248 0.0275", "-1.6479 2.8543 0.0000", "1.6985 0.9806 8.6074"], "supercell_matrix": [[-2, -3, 1], [0, 3, -1], [-1, -3, -1]], "nearest_image_Å": 13.2, "means_over_directions_in_r²SCAN": {"optical_permittivity": 4.05, "static_permittivity": 11.9, "mean_longitudinal_optical_phonon_meV": 70}, "masses_of_one_band_and_valley_in_HSE06": {"electron": {"density_of_states": 0.25, "harmonic_mean": 0.25}, "hole": {"density_of_states": 2.1, "harmonic_mean": 1.7}}}, "notes_on_the_results": {"notes_with_values_in_HSE06_unless_they_name_another_method": ["Si_Ga–v_Zn(+1) is never the lowest charge (a negative U), by at least 0.06 eV: +2 and -1 are equal at 0.96 eV from the valence band's edge."]}, "run_times": ["HSE06 relaxation and search for lower electronic states in our DFT code, 3 runs (167 atoms): 27 to 35 s each on one H100.", "HSE06 in our DFT code: both charges' relaxations, the points of both curves, and the searches for lower electronic states (167 atoms): 224 s on one H100.", "HSE06 relaxation of the perfect supercell, and band edges in the primitive cell, in our DFT code (168 atoms): 20 s on one H200.", "HSE06 electron–phonon couplings with the band edges in our DFT code (167 atoms): 158 s on one H100.", "DD-r²SCAN in our DFT code: both charges' relaxations, the points of both curves, and the searches for lower electronic states (167 atoms): 335 s on one H100.", "DD-r²SCAN relaxation of the perfect supercell, and band edges in the primitive cell, in our DFT code (168 atoms): 27 s on one H200.", "HISS in our DFT code: both charges' relaxations, the points of both curves, and the searches for lower electronic states (167 atoms): 311 s on one H100.", "HISS relaxation of the perfect supercell, and band edges in the primitive cell, in our DFT code (168 atoms): 41 s on one H200.", "r²SCAN in our DFT code: both charges' relaxations, the points of both curves, and the searches for lower electronic states (167 atoms): 1,267 s on 32 vCPUs (AMD EPYC 9755).", "r²SCAN relaxation of the perfect supercell, and band edges in the primitive cell, in our DFT code (168 atoms): 18 s on 32 vCPUs (AMD EPYC)."]}